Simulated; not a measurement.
{"reaction": "LaCp2Me → LaCp2 + Me", "what": "Loss of Me from bis(cyclopentadienyl)(methyl)lanthanum as a radical, in the gas", "ligands": {"Cp": "cyclopentadienyl", "Me": "methyl"}, "about": "Each species is calculated as one uncharged molecule in vacuum, in its lowest form found, whatever its form in a real solid, liquid or vapour. Molecules are chosen to fill series, and some have never been made.", "series": ["Loss of Me from MCp2Me as a radical, in the gas", "Loss of X from LaCp2X as a radical, in the gas", "Loss of Me from LaMeZ2 as a radical, in the gas"], "method": {"program": "The DFT code, in Gaussian basis sets, with all electrons and scalar relativity (X2C).", "structures": "Shapes, conformers and spins were searched with the learned potential OrbMol-v2. The lowest few of each spin were then relaxed in PBE0-D3(BJ), which also gave the harmonic vibrations. That used x2c-TZVPPall on C and H, and the energies' basis on other atoms.", "energies": "Single points on those structures, each with a search for lower electronic states, in x2c-TZVPPall (quadruple zeta from K on) with added diffuse functions, and with no counterpoise correction. Open shells are unrestricted, and so is a singlet where that lowers it. Each species has the spin that is lowest in ωB97M-V, which is the main method. ωB97M(2) is a double hybrid. Its second-order term can fail badly for a partly filled d shell, above all in the first row.", "CCSD(T)": "On restricted Hartree–Fock orbitals, in x2c-TZVPPall, plus MP2's change on going to x2c-QZVPPall with added diffuse functions. Hf to Hg instead have cc-pwCVTZ-PP and cc-pwCVQZ-PP, with core potentials. The valence is correlated, with any shells just under it, and the rest is frozen. It isn't extrapolated to a complete basis.", "thermal_terms": "An ideal gas at 1 bar, of rigid rotors with PBE0-D3(BJ)'s unscaled harmonic vibrations. The entropy of modes under about 100 cm⁻¹ is damped by Grimme's formula. Only one conformer counts, so entropies and free energies of floppy molecules are rough. All the methods share these terms, and the spin–orbit shift.", "charges_and_bond_orders": "Intrinsic charges and spin populations come from the DFT code's own form of intrinsic atomic orbitals, and bond orders are Wiberg–Mayer indices in similar orbitals.", "spin_orbit_coupling": "Its shift is that of self-consistent two-component PBE0, in a triple-zeta basis with spin–orbit core potentials on heavy atoms. A light degenerate radical has its first-order lowering instead, and a free F, Cl or Br atom has its hydride's shift plus that lowering (an atom's from the DFT code's built-in PBE atom)."}, "check_against_measurements": "This reaction counts as unchecked, as the check had too few cases like it. On 30 measured transition metals' bond enthalpies (nearly all to F, Cl or methyl, and none of them to Zr or Hf), ωB97M-V is off by a mean of 18 kJ/mol (4.8%), and passes the marks that were set beforehand.", "check_of_the_search": "Of 139 random reactions that were searched again, with 2.5 times the effort and other random starts, 0 of 263 species and 2 of 32 saddles came out over 4 kJ/mol lower. The largest fall in a barrier was 41 kJ/mol (13%). The reaction enthalpies moved by a mean of 0.1 kJ/mol (0.04%). That leaves out 1 whose repeat hadn't ended.", "doubts": ["Some of these results are doubtful; see the notes after them."], "products_less_reactants": {"enthalpy_at_298_K_kJ_per_mol": {"ωB97M-V": 273.3, "PBE0-D3(BJ)": 252.8, "r²SCAN-D4": 240.8, "ωB97M(2)": 262.4, "CCSD(T)": 267.5}, "its_parts_kJ_per_mol": {"ωB97M-V electronic energy": 281.0, "spin–orbit shift": 0.0, "PBE0-D3(BJ) zero-point energy": -9.7, "heating to 298 K": 2.0}, "ωB97M-V_Gibbs_energy_at_1_bar_kJ_per_mol": {"298 K": 229, "500 K": 199, "700 K": 168}, "D3(BJ)_dispersion's_part_of_PBE0's_value_kJ_per_mol": 10.1}, "the_broken_bond_in_PBE0-D3(BJ)": {"ligand": "Me", "distances_Å": {"La–C": 2.487}, "bond_order": 0.83, "relaxed_force_constant_N_per_m": 111, "ligand's_intrinsic_charge_e": -0.42, "ligand's_Bader_charge_e": -0.63, "electronic_energy_to_part_the_unrelaxed_fragments_kJ_per_mol": 304, "their_relaxation_afterwards_kJ_per_mol": {"the rest": -2, "the ligand": -41}}, "ceilings_on_the_rate": {"method": "A rough ceiling, as no path was searched: the equilibrium constant, times the rate at which the two products would rejoin if every collision of hard spheres 5 Å across did so, and at most kT/h. A barrier to rejoining, a change of spin or the need to line up makes the real rate lower, perhaps by powers of ten. It's the forward rate alone, in the high-pressure limit, so a small molecule at a reactor's pressure can be far slower, and a surface far faster. The rates aren't checked against measurements, and an error of 10 kJ/mol changes one 8-fold at 300 °C. The methods share their entropies, whose error can be tenfold too, and isn't in the spread.", "200 °C": {"log10_of_the_rate_per_s": {"ωB97M-V": -12.4, "PBE0-D3(BJ)": -10.1, "r²SCAN-D4": -8.8, "ωB97M(2)": -11.2, "CCSD(T)": -11.7}, "spread_across_methods_in_powers_of_ten": 3.6, "in_ωB97M-V": {"set_by": "the products' parting", "ΔH_kJ_per_mol": 272, "log10_of_the_prefactor_of_exp(−ΔH/RT)_per_s": 17.7}}, "300 °C": {"log10_of_the_rate_per_s": {"ωB97M-V": -7.1, "PBE0-D3(BJ)": -5.3, "r²SCAN-D4": -4.2, "ωB97M(2)": -6.1, "CCSD(T)": -6.6}, "spread_across_methods_in_powers_of_ten": 3.0, "in_ωB97M-V": {"set_by": "the products' parting", "ΔH_kJ_per_mol": 271, "log10_of_the_prefactor_of_exp(−ΔH/RT)_per_s": 17.6}}, "400 °C": {"log10_of_the_rate_per_s": {"ωB97M-V": -3.4, "PBE0-D3(BJ)": -1.9, "r²SCAN-D4": -0.9, "ωB97M(2)": -2.6, "CCSD(T)": -3.0}, "spread_across_methods_in_powers_of_ten": 2.5, "in_ωB97M-V": {"set_by": "the products' parting", "ΔH_kJ_per_mol": 270, "log10_of_the_prefactor_of_exp(−ΔH/RT)_per_s": 17.5}}}, "species": [{"species": "LaCp2Me", "name": "bis(cyclopentadienyl)(methyl)lanthanum", "formula": "C11H13La", "spin": "singlet", "starts_relaxed": {"by the learned potential": 32, "by DFT, until clearly higher": 2}, "in_PBE0-D3(BJ)": {"bonds_to_the_centre": [{"ligand": "Cp", "count": 2, "binds": "by 5 of its 5 possible donor atoms", "distances_Å": {"La–C": [2.762, 2.784, 2.792, 2.816, 2.819]}, "sum_of_those_bonds'_orders": 1.1, "ligand's_intrinsic_charge_e": -0.37}, {"ligand": "Me", "count": 1, "distances_Å": {"La–C": 2.487}, "bond_order": 0.83, "relaxed_force_constant_N_per_m": 111, "ligand's_intrinsic_charge_e": -0.42}], "angles_degrees": {"C–La–Cp": [103, 104], "Cp–La–Cp": [130]}, "centre's_charge_e": {"intrinsic": 1.15, "Bader": 1.86}, "dipole_moment_D": 3.39, "highest_filled_level_eV": -5.73, "orbital_gap_eV": 4.42, "zero_point_energy_kJ_per_mol": 524.5, "entropy_at_298_K_J_per_mol_K": 488, "strongest_harmonic_infrared_bands_[cm⁻¹,km/mol]": [[262, 47], [398, 42], [786, 404], [1038, 68], [3056, 41]], "atoms_Å": "La 0.000 0.000 0.000; C 2.748 -0.611 0.095; C 2.498 0.210 1.211; C 1.698 -0.521 2.115; C 1.462 -1.796 1.560; C 2.105 -1.849 0.310; H 3.354 -0.349 -0.762; H 2.867 1.214 1.359; H 1.352 -0.174 3.078; H 0.882 -2.588 2.008; H 2.117 -2.697 -0.359; C -0.766 2.694 -0.172; C -1.950 1.977 -0.453; C -2.358 1.326 0.726; C -1.419 1.628 1.732; C -0.439 2.480 1.179; H -0.221 3.321 -0.865; H -2.472 1.959 -1.400; H -3.228 0.698 0.839; H -1.457 1.286 2.757; H 0.404 2.904 1.705; C -1.613 -1.883 0.192; H -1.991 -2.083 1.201; H -1.151 -2.816 -0.161; H -2.493 -1.694 -0.438"}}, {"species": "LaCp2", "name": "bis(cyclopentadienyl)lanthanum", "formula": "C10H10La", "spin": "doublet", "⟨S²⟩_in_ωB97M-V": 0.751, "starts_relaxed": {"by the learned potential": 32, "by DFT, until clearly higher": 2}, "in_PBE0-D3(BJ)": {"bonds_to_the_centre": [{"ligand": "Cp", "count": 1, "binds": "by 5 of its 5 possible donor atoms", "distances_Å": {"La–C": [2.745, 2.759, 2.76, 2.773, 2.783]}, "sum_of_those_bonds'_orders": 1.26, "ligand's_intrinsic_charge_e": -0.35}, {"ligand": "Cp", "count": 1, "binds": "by 5 of its 5 possible donor atoms", "distances_Å": {"La–C": [2.728, 2.752, 2.758, 2.793, 2.802]}, "sum_of_those_bonds'_orders": 1.25, "ligand's_intrinsic_charge_e": -0.35}], "angles_degrees": {"Cp–La–Cp": [129]}, "centre's_charge_e": {"intrinsic": 0.71, "Bader": 1.33}, "centre's_intrinsic_spin_population": 0.95, "dipole_moment_D": 2.79, "highest_filled_level_eV": -3.16, "orbital_gap_eV": 1.9, "zero_point_energy_kJ_per_mol": 436.6, "entropy_at_298_K_J_per_mol_K": 441, "strongest_harmonic_infrared_bands_[cm⁻¹,km/mol]": [[261, 32], [764, 126], [778, 149], [796, 33], [1033, 91]], "atoms_Å": "La 0.000 0.000 0.000; C 1.328 -2.401 0.289; C 1.629 -1.962 -1.016; C 0.455 -2.049 -1.793; C -0.576 -2.543 -0.972; C -0.040 -2.754 0.316; H 2.026 -2.481 1.109; H 2.596 -1.629 -1.365; H 0.362 -1.790 -2.837; H -1.592 -2.738 -1.283; H -0.574 -3.156 1.167; C 0.038 2.046 -1.839; C -0.129 2.722 -0.611; C 1.061 2.590 0.130; C 1.968 1.827 -0.629; C 1.338 1.495 -1.848; H -0.683 1.994 -2.641; H -1.011 3.268 -0.305; H 1.253 3.006 1.110; H 2.974 1.563 -0.339; H 1.782 0.935 -2.658"}}, {"species": "Me", "name": "methyl radical", "formula": "CH3", "smiles": "[CH3]", "spin": "doublet", "⟨S²⟩_in_ωB97M-V": 0.753}], "notes_on_the_results": {"doubts": ["CCSD(T) is unsure for LaCp2, whose T1 diagnostic is 0.070."]}, "run_times": ["search over shapes, conformers and spins, with the learned potential OrbMol-v2, 3 runs (4 to 25 atoms): 14 to 310 s each on 4 vCPUs (AMD EPYC).", "PBE0-D3(BJ) relaxations and vibrations, in the DFT code, 2 runs (21 to 25 atoms): 374 to 525 s each on 16 vCPUs (AMD EPYC).", "single points in four functionals, with PBE0's charges and bond orders, in the DFT code, 2 runs (21 to 25 atoms): 205 to 377 s each on 16 vCPUs (AMD EPYC).", "PBE0-D3(BJ) relaxations and vibrations, in the DFT code (4 atoms): 14 s on 4 vCPUs (Intel Xeon).", "single points in four functionals, with PBE0's charges and bond orders, in the DFT code (4 atoms): 15 s on 4 vCPUs (AMD EPYC).", "PBE0 single points without and with spin–orbit coupling, in the DFT code, 2 runs (21 to 25 atoms): 45 to 123 s each on 8 vCPUs (AMD EPYC).", "CCSD(T) in a triple-zeta basis, and MP2 in a quadruple-zeta one, in the DFT code (25 atoms): 51 s on one H200.", "CCSD(T) in a triple-zeta basis, and MP2 in a quadruple-zeta one, in the DFT code (21 atoms): 235 s on one H100.", "PBE0 single points without and with spin–orbit coupling, in the DFT code (4 atoms): 3 s on 4 vCPUs (AMD EPYC).", "CCSD(T) in a triple-zeta basis, and MP2 in a quadruple-zeta one, in the DFT code (4 atoms): 4 s on 4 vCPUs (AMD EPYC).", "PBE0-D3(BJ) single points of the two unrelaxed fragments, in the DFT code (21 atoms): 140 s on 8 vCPUs (Intel Xeon)."]}